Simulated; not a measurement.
{"formula": "MnCoNiGe", "space_group": "F-43m", "property": "magnetocrystalline anisotropy and orbital moments", "method": {"name": "r²SCAN with spin–orbit coupling, by second variation with a local stand-in for r²SCAN's exchange–correlation kernel in the spins' response", "program": "dft", "known_error": "We haven't tested its orbital moments against measurements."}, "notes": ["Orbital moments are means over a site's atoms, within atomic spheres, in second variation, and positive where parallel to the atom's spin.", "The finest k-mesh has 729 points, with 40 empty bands and a smearing of 0.1 eV.", "The remaining notes are on the crystal's structure and ground state.", "r²SCAN puts the magnetic metals Cr, Fe and Co too low in energy beside many of their compounds, so one that has been made can seem unstable, most of all where that element is among its competing phases.", "r²SCAN can give a metal moments that are too large, or that the real one lacks, and can choose the wrong order."], "caution": "The crystal's structure or ground state is in some doubt; see the notes after the results.", "structure": {"cell": {"a": 5.781}, "sites": [["Mn", "4a", 0, 0, 0], ["Co", "4c", 0.25, 0.25, 0.25], ["Ni", "4d", 0.75, 0.75, 0.75], ["Ge", "4b", 0.5, 0.5, 0.5]], "relaxed_in": "r²SCAN", "starting_structure": "a calculated one from the Alexandria database"}, "values": {"anisotropy_constant_MJ_per_m3": null, "spin_magnetisation_T": 1.44, "orbital_moments_μB": {"spins along a": {"Mn": 0.01, "Co": 0.042, "Ni": 0.03}}}, "measured": ["Measured on MnGeCoNi (alloy, Fm-3m): saturation moment per atom 1.025 μB (5 K, magnetisation isotherm to 50 kOe)."], "ground_state": {"method": "r²SCAN", "program": "dft", "energy_above_hull_meV_per_atom": 13, "magnetic_order": "ferromagnetic"}, "notes_on_the_results": {"notes": ["Spin–orbit coupling is added to the collinear state by second variation. In r²SCAN the spin moments within atomic spheres are Mn 3.64, Co 1.57, Ni 0.73 μB.", "The crystal and its order are cubic, so to second order in the coupling no direction is favoured. The fourth-order constant that is left isn't calculated. In a metal it is usually some hundredths of a MJ/m³, but can be much more where an atom has a large orbital moment.", "The remaining notes are on the crystal's structure and ground state.", "The crystal's relaxation moved far from the starting structure.", "The crystal's relaxation began in space group I-4m2 with 4 atoms in the primitive cell, and ended within 0.03 Å of the higher symmetry of space group F-43m."]}, "run_times": {"this_property": ["r²SCAN single point with force-theorem magnetic anisotropy (4 atoms, 9×9×9 k-mesh, spin-polarised): 31 s on 4 vCPUs (Intel Xeon)."]}}